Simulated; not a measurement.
{"formula": "SrYGa3", "space_group": "Cmcm", "property": "electric field gradients and quadrupole couplings", "method": {"name": "r²SCAN", "program": "dft", "known_error": "In our tests on 74 crystals, 83 quadrupole couplings of various elements lay typically 10% from the measured ones, and within 25% four times in five, though small ones can be far off."}, "notes": ["The gradients are for atoms at rest. Vzz is the tensor's principal value of largest size. A coupling is the size of eQVzz/h, for the isotope's tabulated quadrupole moment Q (Stone, IAEA, INDC(NDS)-0833, 2021). A site's number counts its element's sites in the structure's order."], "caution": "Some of these results are doubtful; see the notes after them.", "values": {"sites": {"Sr": {"Vzz_1e21_V_per_m2": -0.61, "asymmetry": 0.44, "isotope": "87Sr", "quadrupole_coupling_size_MHz": 4.46, "highest_NQR_line_MHz": 0.732}, "Y": {"Vzz_1e21_V_per_m2": -1.74, "asymmetry": 0.62}, "Ga1": {"Vzz_1e21_V_per_m2": 2.28, "asymmetry": 0.32, "Vzz_axis": "along c", "isotope": "69Ga", "quadrupole_coupling_size_MHz": 9.41, "highest_NQR_line_MHz": 4.79}, "Ga2": {"Vzz_1e21_V_per_m2": 4.91, "asymmetry": 0.42, "Vzz_axis": "along a", "isotope": "69Ga", "quadrupole_coupling_size_MHz": 20.3, "highest_NQR_line_MHz": 10.4}, "Ga3": {"Vzz_1e21_V_per_m2": 1.49, "asymmetry": 0.22, "Vzz_axis": "along c", "isotope": "69Ga", "quadrupole_coupling_size_MHz": 6.16, "highest_NQR_line_MHz": 3.1}}}, "structure": {"cell": {"a": 4.558, "b": 25.731, "c": 4.219}, "sites": [["Sr", "4c", 0, 0.0741, 0.25], ["Y", "4c", 0, 0.7971, 0.25], ["Ga", "4c", 0, 0.3775, 0.25], ["Ga", "4c", 0, 0.4753, 0.25], ["Ga", "4c", 0, 0.6789, 0.25]], "relaxed_in": "r²SCAN", "starting_structure": "a calculated one from the Alexandria database"}, "ground_state": {"method": "r²SCAN", "program": "dft", "energy_above_hull_meV_per_atom": 44, "magnetic_order": "none"}, "notes_on_the_results": {"notes": ["By Löwdin's projections, Ga1's p orbital along the axis of Vzz holds 0.71 electrons, and the two across it 0.83 each on average; Ga2's p orbital along the axis of Vzz holds 0.77 electrons, and the two across it 0.76 each on average; Ga3's p orbital along the axis of Vzz holds 0.76 electrons, and the two across it 0.91 each on average. These counts move charge from anions to cations, so they compare only between sites with like neighbours, and to about 0.03 electron. In our tests an imbalance of under 0.2 electron followed the gradient poorly.", "At Sr and Y, a coarser mesh of k-points may change the gradient by up to a quarter, or by 0.04 × 10²¹ V/m² where it is small."]}, "run_times": {"this_property": ["r²SCAN single point with electric field gradients, 2 runs (10 atoms): 25 s (1,600 k-points) and 29 s (768 k-points) on 16 vCPUs (AMD EPYC).", "r²SCAN single point (10 atoms, 336 k-points): 40 s on 4 vCPUs (AMD EPYC).", "Together these used 17 vCPU-minutes."]}}